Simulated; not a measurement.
{"formula": "SrLa3Mn3CrO12", "space_group": "R3", "property": "electronic permittivity and Born charges", "method": {"name": "HSE06 perturbation theory, with the ions held, on the structure from r²SCAN+U (U = 1.7 eV on Mn and 1 eV on Cr), in its magnetic order", "program": "dft", "known_error": "In our tests of HSE06 on 15 magnetic insulators, beside four in which it gave no value or didn't finish, the electronic permittivity was typically 6% from the measured one, and no crystal's mean error was much over 10%, except in two compounds of Eu, whose values were 20 and 51% too high."}, "notes": ["The indices and the reflectance, at normal incidence, hold well below the gap and above the vibrations, and the polarisability is by Clausius and Mossotti's relation. A single permittivity is a mean over directions, and the single index and the reflectance follow from the mean electronic permittivity. The principal indices are listed lowest first, and the birefringence is their spread.", "Tensors have x along a and y in the plane of a and b, and a Born tensor is that of the atom at its site's listed position, with a row for each direction of the field. An element's sites are numbered in the structure's order.", "The structure's stability wasn't tested in HSE06.", "The remaining notes are on the crystal's structure and ground state.", "In our tests on oxides, the gap in r²SCAN with a U missed measured ones by 0.5 eV on average, and was about as often too wide as too narrow.", "r²SCAN+U can choose the wrong magnetic order, or give one to a crystal that really has none."], "caution": "Some of these results are doubtful; see the notes after them.", "structure": {"cell": {"a": 5.517, "c": 26.697}, "sites": [["Sr", "3a", 0, 0, 0.0002], ["La", "3a", 0, 0, 0.252], ["La", "3a", 0, 0, 0.4993], ["La", "3a", 0, 0, 0.7481], ["Mn", "3a", 0, 0, 0.3752], ["Mn", "3a", 0, 0, 0.6252], ["Mn", "3a", 0, 0, 0.8744], ["Cr", "3a", 0, 0, 0.1249], ["O", "9b", 0.0033, 0.5577, 0.4999], ["O", "9b", 0.0103, 0.5451, 0.0012], ["O", "9b", 0.114, 0.3405, 0.085], ["O", "9b", 0.1169, 0.3399, 0.5806]], "relaxed_in": "r²SCAN+U (U = 1.7 eV on Mn and 1 eV on Cr)", "starting_structure": "a calculated one from the Alexandria database"}, "values": {"electronic_permittivity": 9.24, "refractive_index": 3.04, "principal_refractive_indices": [2.767, 3.168, 3.168], "birefringence": 0.401, "reflectance_below_the_gap": 0.255, "electronic_polarisability_Å3_per_formula_unit": 41.1, "electronic_permittivity_tensor": [[10.0, 0, 0], [0, 10.0, 0], [0, 0, 7.66]], "born_charges_e": [{"site": "Sr", "mean": 2.46, "tensor": [[2.59, -0.13, 0], [0.13, 2.59, 0], [0, 0, 2.19]]}, {"site": "La1", "mean": 4.05, "tensor": [[4.3, -0.41, 0], [0.41, 4.3, 0], [0, 0, 3.57]]}, {"site": "La2", "mean": 4.44, "tensor": [[4.37, -0.19, 0], [0.19, 4.37, 0], [0, 0, 4.58]]}, {"site": "La3", "mean": 4.54, "tensor": [[4.52, -0.18, 0], [0.18, 4.52, 0], [0, 0, 4.57]]}, {"site": "Mn1", "mean": 3.89, "tensor": [[3.84, -0.68, 0], [0.68, 3.84, 0], [0, 0, 3.98]]}, {"site": "Mn2", "mean": 1.73, "tensor": [[1.97, -1.07, 0], [1.07, 1.97, 0], [0, 0, 1.24]]}, {"site": "Mn3", "mean": 4.14, "tensor": [[4.36, -0.51, 0], [0.51, 4.36, 0], [0, 0, 3.7]]}, {"site": "Cr", "mean": 5.07, "tensor": [[5.03, 0.57, 0], [-0.57, 5.03, 0], [0, 0, 5.15]]}, {"site": "O1", "mean": -3.54, "tensor": [[-4.37, -0.86, -1.74], [-1.07, -2.59, -0.96], [-2.12, -0.93, -3.65]]}, {"site": "O2", "mean": -1.39, "tensor": [[-1.62, 0.41, 0.52], [-0.11, -1.32, 0.2], [0.68, 0.56, -1.24]]}, {"site": "O3", "mean": -3.54, "tensor": [[-2.24, -0.11, -0.04], [-0.41, -4.69, 2.13], [0.14, 2.37, -3.7]]}, {"site": "O4", "mean": -1.63, "tensor": [[-2.26, -0.02, 0.01], [-0.73, -1.56, -0.33], [0.27, -0.63, -1.07]]}]}, "ground_state": {"method": "r²SCAN+U", "program": "dft", "energy_above_hull_meV_per_atom": 9, "magnetic_order": "ferrimagnetic"}, "notes_on_the_results": {"notes": ["Where the gap without exact exchange is narrow or closed, as it is here, HSE06's electronic permittivity can be far off."]}, "run_times": {"this_property": ["HSE06 single point (20 atoms, 32 k-points, spin-polarised): 43 s on 16 vCPUs (AMD EPYC).", "HSE06 DFPT permittivity and Born charges with their ground state (20 atoms, 32 k-points, further k-points of its own for the field's response, spin-polarised): 43 min on 32 vCPUs (Intel Xeon).", "Together these used 23 vCPU-hours."]}}